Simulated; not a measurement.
{"title": "Ligand swap with a co-reactant, on α-cristobalite SiO₂(101) with 4.9 single silanols per nm²: first TaF₅ monomer binds at O–H and loses F as HF; and in this step Si₂H₆ swaps H for the grafted group's F", "sort": "ligand swap with a co-reactant", "process": "Steps of this sort occur in a co-reactant's half-cycle of atomic layer deposition. These molecules and this surface are one of many combinations that were calculated for comparison, and need not be a working process.", "equation": "O–TaF₄* + Si₂H₆ → O–TaHF₃* + SiH₂(SiH₃)F", "notation": "A star marks what is bound to the surface. The atoms before a grafted atom count the surface's hydrogens that its ligands have taken, and it may be bonded to more. SiH₃ is silyl.", "surface": "α-cristobalite SiO₂(101) with 4.9 single silanols per nm², carrying the product of O–H* + TaF₅ → O–TaF₄* + HF. Its Ta atom is bonded to one O and one OH of the face's own", "molecules": ["TaF₅, tantalum pentafluoride", "Si₂H₆, disilane"], "series": [{"series": "on α-cristobalite SiO₂(101) with 4.9 single silanols per nm²: first TaL₅ binds at O–H and loses L as HL; and in this step Si₂H₆ swaps H for the grafted group's L", "what_changes": "the ligand L", "here": "F"}, {"series": "on α-cristobalite SiO₂(101) with 4.9 single silanols per nm²: first TaF₅ monomer binds at O–H and loses F as HF; and in this step a molecule swaps H for the grafted group's F", "what_changes": "the molecule", "here": "Si₂H₆"}], "method": {"slab": "The slab was cut from the bulk crystal, with two sheets of tetrahedra. Its lowest layers are held at the bulk's places, and their cut bonds are capped with H. Its top was annealed with the learned potential PET-MAD-S 1.6, and r²SCAN+rVV10 then chose among several forms. The cell has r²SCAN+rVV10's own lattice constants. For this record DFT relaxed all but the 40 held atoms of the slab's 116 (TaSi₃₂H₁₅O₆₄F₄), in a periodic cell of 12.86 by 12.86 Å at 99° (1.63 nm²) that is 25 Å high. Any DFT that went into making the slab beforehand, as for its lattice constants, was done in our DFT code, another plane-wave PAW code.", "dft": "Plane-wave PAW DFT in VASP 6.6.1, with a cutoff of 500 eV, the Γ point alone, Gaussian smearing of 0.01 eV and a dipole correction. Each gas is one molecule in a box, at the same cutoff. The PAW datasets are VASP's F_GW_new, H_GW, O_GW_new, Si and Ta_sv_GW, whose projectors are applied in real space on slabs. Structures were converged on r²SCAN+rVV10's own forces, to 0.03 eV/Å unless a doubt says otherwise, by our optimiser, in which a learned potential only chooses the next point. Each energy is then a single point from a fresh start, with its total moment held at a whole number. Where a closed shell on a slab had orbitals that polarise easily, or a narrow gap, a start with opposed moments was tried too, and a triplet if that won, if the gap was narrow or, in r²SCAN+rVV10, if one atom had filled and empty levels close together. A molecule with a small gap was tried at other total moments. Other methods began from r²SCAN+rVV10's moments, and on a slab kept an open shell's total. The lowest state is given, and that search can miss a lower one. The values in HSE06-D3(BJ), rev-vdW-DF2 and RPBE are such single points on r²SCAN+rVV10's structures, and not those methods' own minima or saddles. RPBE has no dispersion term, so can put a state that dispersion binds, as it does a large adsorbed molecule, far too high. Short launches in RPBE start each run, seed its spins, and print the charges of r²SCAN+rVV10's orbitals, which they then hold still. Their energies and forces, of which VASP can warn, aren't used.", "search": "Paths were searched with the potential PET-MAD (PET-MAD-S 1.6, learned from r²SCAN without spin), with D3(BJ) added. From 4 choices of reacting atoms it relaxed 288 poses with the bonds half made, tried to climb from 36 of them to saddles, and drove the bonds from 20 other starts, and found 32 paths, repeats included. A second learned potential made 188 further searches for saddles and relaxed 200 poses of the adsorbed gas. The path that is given began as the second potential's proposal. 7 of the lowest paths were then tried in DFT. The record gives one that runs downhill from the gas if there is one, and otherwise the lowest, preferring those without side reactions. Each saddle has a negative curvature in DFT, and was followed down on both sides. A lower path, or another reaction altogether, may exist. Any barrier between the gas and the path's start wasn't searched for in DFT.", "zero_point_terms": "They are harmonic, from the vibrations of 16 atoms at and around the reacting bonds, with all the others held. Each is for r²SCAN+rVV10's own states, and needn't suit a method whose value is between others. DFT's are from central differences of 0.03 Å, which soften the turning of an X–H, so that a free H₂'s or HF's reads up to about 200i cm⁻¹. "}, "known_errors": ["This sort of step hasn't been checked against measurements. Where 17 of our saddles' energies from the gas were set against experiments, mostly for small molecules on silicon and metals, r²SCAN+rVV10 was off by 0.38 eV on average (70% of their mean size), and too low in 16. On the same structures the error was 0.30 eV (55%) in rev-vdW-DF2, 0.28 eV (51%) in RPBE. These checks, and any counts of repeated searches, are from calculations in our DFT code, another code. On our DFT code's structures for 81 cases, VASP's barriers and energies differed from that code's by a mean 0.016 eV in r²SCAN+rVV10 (1.4% of their mean size), by 0.009 eV or less in HSE06-D3(BJ) and RPBE (under 1%), and by 0.031 eV in rev-vdW-DF2 (3%). In the 38 quickest of 64 cases that were repeated whole, r²SCAN+rVV10's values differed by a median 0.013 eV (1%). But three of those searches ended with another path or site, and had values up to fourfold, or 1.5 eV, apart.", "In 97 random steps of this kind, searched with one potential, a second search with twice the tries found a path more than 0.1 eV lower, or one with no barrier, in 16, where barriers averaged 0.9 eV. Three slower ones hadn't ended, and neither search can find a mechanism that wasn't among its routes.", "In our DFT code, a finer k-mesh moved barriers and reaction energies by under 0.01 eV on average (under 1%), and by 0.17 eV at most.", "Energies are electronic ones, extrapolated to no smearing, with no zero-point, thermal or entropy terms and no spin–orbit coupling. They hold for this slab and coverage, and the slab's size wasn't varied for this case."], "reacting_bonds": {"site_and_mechanism": "through a ring of four atoms", "bonds_to_form": ["Ta112–H118", "Si117–F113"], "bonds_to_break": ["H118–Si117"], "bonds_free_to_break_or_stay": ["Ta112–F113"]}, "outcome": "One saddle was found on the path. The path's largest rise is from the adsorbed complex to the products apart.", "values": [{"quantity": "barrier", "definition": "The energy of the saddle less that of the adsorbed complex. The path itself starts 0.08 eV above the latter, and no barrier between those two was calculated.", "eV": {"r²SCAN+rVV10": 1.21, "HSE06-D3(BJ)": 1.31, "rev-vdW-DF2": 1.25, "RPBE": 1.46}, "agreement": "The slab's 3 methods with dispersion span 0.10 eV, or 8% of r²SCAN+rVV10's value.", "zero_point_term_to_add_eV": {"r²SCAN+rVV10": 0.05}}, {"quantity": "saddle's energy from the gas", "definition": "The energy of the saddle less that of the reactants apart. It's negative where the saddle lies below the gas's level.", "eV": {"r²SCAN+rVV10": 0.76, "HSE06-D3(BJ)": 0.78, "rev-vdW-DF2": 0.82, "RPBE": 1.65}, "agreement": "The slab's 3 methods with dispersion agree on the sign, and span 0.06 eV, or 8% of r²SCAN+rVV10's value. RPBE, without dispersion, has the same sign as r²SCAN+rVV10.", "zero_point_term_to_add_eV": {"r²SCAN+rVV10": 0.07}}, {"quantity": "reverse barrier", "definition": "The energy of the saddle less that of the path's end.", "eV": {"r²SCAN+rVV10": 0.22, "HSE06-D3(BJ)": 0.27, "rev-vdW-DF2": 0.2, "RPBE": 0.26}, "agreement": "The slab's 3 methods with dispersion span 0.07 eV, or 32% of r²SCAN+rVV10's value.", "zero_point_term_to_add_eV": {"r²SCAN+rVV10": 0.0}}, {"quantity": "largest rise", "definition": "Each method's own largest rise from one state to a later one, between the reactants and the products, among the states that it calculated. In r²SCAN+rVV10 it's from the adsorbed complex to the products apart.", "eV": {"r²SCAN+rVV10": 1.33, "HSE06-D3(BJ)": 1.32, "rev-vdW-DF2": 1.28, "RPBE": 1.65}, "agreement": "The slab's 3 methods with dispersion span 0.05 eV, or 4% of r²SCAN+rVV10's value.", "zero_point_term_to_add_eV": {"r²SCAN+rVV10": -0.03}}, {"quantity": "adsorption energy", "definition": "The energy of the adsorbed complex less that of the reactants apart. It's negative where the gas binds, before it reacts. Only places near the reacting sites were searched.", "eV": {"r²SCAN+rVV10": -0.44, "HSE06-D3(BJ)": -0.53, "rev-vdW-DF2": -0.43, "RPBE": 0.19}, "agreement": "The slab's 3 methods with dispersion agree on the sign, and span 0.10 eV, or 23% of r²SCAN+rVV10's value. RPBE, without dispersion, has the opposite sign to r²SCAN+rVV10.", "zero_point_term_to_add_eV": {"r²SCAN+rVV10": 0.03}}, {"quantity": "reaction energy", "definition": "The energy of the products apart less that of the reactants apart. It's negative where the step releases energy. The surface after was relaxed from this path's end, and may not be in its lowest form.", "eV": {"r²SCAN+rVV10": 0.89, "HSE06-D3(BJ)": 0.79, "rev-vdW-DF2": 0.85, "RPBE": 0.8}, "agreement": "The slab's 3 methods with dispersion agree on the sign, and span 0.10 eV, or 11% of r²SCAN+rVV10's value. RPBE, without dispersion, has the same sign as r²SCAN+rVV10.", "zero_point_term_to_add_eV": {"r²SCAN+rVV10": 0.0}}, {"quantity": "reaction energy before anything leaves", "definition": "The energy of the path's end less that of the reactants apart.", "eV": {"r²SCAN+rVV10": 0.54, "HSE06-D3(BJ)": 0.51, "rev-vdW-DF2": 0.62, "RPBE": 1.39}, "agreement": "The slab's 3 methods with dispersion agree on the sign, and span 0.11 eV, or 20% of r²SCAN+rVV10's value. RPBE, without dispersion, has the same sign as r²SCAN+rVV10.", "zero_point_term_to_add_eV": {"r²SCAN+rVV10": 0.07}}, {"quantity": "desorption energy of what leaves", "definition": "The energy of the products apart less that of the path's end. It includes the surface's relaxation afterwards, and no barrier to it was searched for.", "eV": {"r²SCAN+rVV10": 0.35, "HSE06-D3(BJ)": 0.29, "rev-vdW-DF2": 0.22, "RPBE": -0.6}, "agreement": "The slab's 3 methods with dispersion agree on the sign, and span 0.13 eV, or 37% of r²SCAN+rVV10's value. RPBE, without dispersion, has the opposite sign to r²SCAN+rVV10.", "zero_point_term_to_add_eV": {"r²SCAN+rVV10": -0.07}}], "rate_constants": {"about": "log₁₀ of rates in s⁻¹ over one saddle at one site, by harmonic transition-state theory. Each takes its method's energies, and r²SCAN+rVV10's quantum vibrations of the atoms that the zero-point terms cover, with those under 50 cm⁻¹ raised to that. The spread is that of the methods with dispersion. It isn't the whole error, since tunnelling, other paths, anharmonic motion and the other atoms' entropy are left out. None is given where a barrier is too low for the theory, or from a molecule that the method binds by under 3kT. They haven't been checked against measurements, and aren't rates of growth or etching.", "tables": [{"of": "From the gas over the saddle. It's for a free site and an ideal gas at 1 Torr, and holds while adsorbed molecules mostly desorb again. None is given where they would mostly fill the site. The products lie above this saddle, so the whole step can be far slower.", "rates": [{"celsius": 100, "log10_per_second": {"r²SCAN+rVV10": -10.6, "HSE06-D3(BJ)": -10.8, "rev-vdW-DF2": -11.3, "RPBE": -22.5}, "spread_in_decades": 0.7}, {"celsius": 200, "log10_per_second": {"r²SCAN+rVV10": -8.1, "HSE06-D3(BJ)": -8.3, "rev-vdW-DF2": -8.7, "RPBE": -17.6}, "spread_in_decades": 0.6}, {"celsius": 300, "log10_per_second": {"r²SCAN+rVV10": -6.5, "HSE06-D3(BJ)": -6.7, "rev-vdW-DF2": -7.0, "RPBE": -14.3}, "spread_in_decades": 0.5}, {"celsius": 400, "log10_per_second": {"r²SCAN+rVV10": -5.4, "HSE06-D3(BJ)": -5.5, "rev-vdW-DF2": -5.8, "RPBE": -12.0}, "spread_in_decades": 0.4}]}, {"of": "From the adsorbed complex over the saddle. The molecule can desorb instead, so this doesn't rank gases by how readily they react. The products lie above this saddle, so the whole step can be far slower.", "rates": [{"celsius": 100, "log10_per_second": {"r²SCAN+rVV10": -5.6, "HSE06-D3(BJ)": -6.9, "rev-vdW-DF2": -6.2, "RPBE": null}, "spread_in_decades": 1.3}, {"celsius": 200, "log10_per_second": {"r²SCAN+rVV10": -2.1, "HSE06-D3(BJ)": -3.2, "rev-vdW-DF2": -2.6, "RPBE": null}, "spread_in_decades": 1.1}, {"celsius": 300, "log10_per_second": {"r²SCAN+rVV10": 0.2, "HSE06-D3(BJ)": -0.7, "rev-vdW-DF2": -0.2, "RPBE": null}, "spread_in_decades": 0.9}, {"celsius": 400, "log10_per_second": {"r²SCAN+rVV10": 1.7, "HSE06-D3(BJ)": 1.0, "rev-vdW-DF2": 1.4, "RPBE": null}, "spread_in_decades": 0.7}]}, {"of": "Backwards from the path's end over the saddle. The molecule can desorb instead, so this doesn't rank gases by how readily they react.", "rates": [{"celsius": 100, "log10_per_second": {"r²SCAN+rVV10": 8.9, "HSE06-D3(BJ)": 8.2, "rev-vdW-DF2": 9.2, "RPBE": null}, "spread_in_decades": 1.0}, {"celsius": 200, "log10_per_second": {"r²SCAN+rVV10": 9.5, "HSE06-D3(BJ)": 9.0, "rev-vdW-DF2": 9.8, "RPBE": null}, "spread_in_decades": 0.8}, {"celsius": 300, "log10_per_second": {"r²SCAN+rVV10": 9.9, "HSE06-D3(BJ)": 9.5, "rev-vdW-DF2": 10.2, "RPBE": null}, "spread_in_decades": 0.7}, {"celsius": 400, "log10_per_second": {"r²SCAN+rVV10": 10.2, "HSE06-D3(BJ)": 9.9, "rev-vdW-DF2": null, "RPBE": null}}]}]}, "notes": ["A separate search over sites and conformers found no product of this equation alone that lies more than 0.05 eV below this path's.", "HSE06-D3(BJ)'s exact exchange is on VASP's coarser grid (PRECFOCK = Fast). "], "states": {"about": "All of these are r²SCAN+rVV10's, unless a key names another method. An atom's number is its place in the cell, and a bonded neighbour is any atom within about 1.3 times the sum of the covalent radii, which at a saddle can be a mere contact. Energies count from the surface before the step, with any arriving gas far away. An imaginary wavenumber is from DFT's curvature along a direction that the optimiser's model gave, so its size is roughly a lower limit. Stiff vibrations are the harmonic ones above 1300 cm⁻¹, of the atoms around the reacting bonds alone. A slab's gap and edges are those of the whole thin slab at its k-points, surface states and underside included, so they aren't the material's own. Where a molecule has no bound empty level, its LUMO is a state of its box. The dipole is the whole cell's, and is positive where its positive end is on top. Bader's charges are from VASP's smooth valence density, in basins that critic2 found, and in tests lay up to 0.23 e from those of our DFT code (about 6% of Si's, and 10% of H's). Bader's charges are left out where their basins were doubtful, and on a slab with covalent bonds between like atoms, where their signs can mislead. Hirshfeld's are on another scale, and are usually several times smaller. ", "in_order": [{"state": "the surface before the step", "is": "a minimum", "lengths_Å": {"Ta112–F113": 1.84}, "stiff_vibrations_per_cm": [3735], "bonded_neighbours_Å": {"Ta112": "F113 1.84, F116 1.89, F115 1.90, F114 1.91, O98 1.91, O104 2.29", "F113": "Ta112 1.84"}, "bader_charges_e": {"Ta112": 3.15, "F113": -0.6}, "hirshfeld_charges_e": {"F113": -0.23}, "gap_eV": {"r²SCAN+rVV10": 4.99, "HSE06-D3(BJ)": 6.3}, "band_edges_from_the_vacuum_eV": {"r²SCAN+rVV10": {"highest_filled": -8.42, "lowest_empty": -3.42}, "HSE06-D3(BJ)": {"highest_filled": -9.36, "lowest_empty": -3.06}}, "dipole_e_Å": -0.36}, {"state": "the arriving gas", "is": "a molecule of Si₂H₆", "lengths_Å": {"H118–Si117": 1.48}, "stiff_vibrations_per_cm": [2206, 2213, 2216, 2217, 2226, 2227], "bonded_neighbours_Å": {"Si117": "H120 1.48, H119 1.48, H118 1.48, Si121 2.33", "H118": "Si117 1.48"}, "hirshfeld_charges_e": {"Si117": 0.22, "H118": -0.07}, "homo_lumo_gap_eV": {"r²SCAN+rVV10": 7.19, "HSE06-D3(BJ)": 7.49}}, {"state": "the adsorbed complex", "is": "a minimum off the path, the lowest that was found with the gas whole, which may lie at another site", "energy_eV": -0.44, "lengths_Å": {"H118–Si117": 1.48, "Si117–O87": 3.37, "H122–Si83": 3.15}, "stiff_vibrations_per_cm": [2197, 2201, 2206, 2214, 2218, 2242, 3693], "bonded_neighbours_Å": {"Si83": "O106 1.62, O87 1.62, O77 1.63, O59 1.63", "O87": "Si63 1.61, Si83 1.62", "Si117": "H118 1.48, H120 1.48, H119 1.49, Si121 2.34", "H118": "Si117 1.48", "H122": "Si121 1.49"}, "bader_charges_e": {"Si83": 3.24, "O87": -1.62, "Si117": 2.04, "H118": -0.62, "H122": -0.64, "sum over the atoms from the gas": 0.03}, "hirshfeld_charges_e": {"Si83": 0.58, "O87": -0.29, "Si117": 0.21, "H118": -0.07, "H122": -0.08}, "gap_eV": {"r²SCAN+rVV10": 4.29, "HSE06-D3(BJ)": 5.1}, "dipole_e_Å": -0.34}, {"state": "the path's start", "is": "a minimum", "energy_eV": -0.36, "lengths_Å": {"Ta112–H118": 4.68, "Si117–F113": 3.96, "H118–Si117": 1.48, "Ta112–F113": 1.84}}, {"state": "the saddle", "is": "a saddle", "energy_eV": 0.76, "lengths_Å": {"Ta112–H118": 1.87, "Si117–F113": 1.89, "H118–Si117": 1.68, "Ta112–F113": 2.06}, "angles_deg": {"Si117–H118–Ta112": 120, "F113–Ta112–H118": 65, "H118–Si117–F113": 72, "Ta112–F113–Si117": 102}, "imaginary_wavenumber_per_cm": 222, "stiff_vibrations_per_cm": [1444, 1736, 2139, 2179, 2214, 2230, 2238, 3687], "bonded_neighbours_Å": {"Ta112": "H118 1.87, F116 1.88, F115 1.91, F114 1.93, F113 2.06, O98 1.91, O104 2.28", "F113": "Si117 1.89, Ta112 2.06", "Si117": "H119 1.49, H120 1.50, H118 1.68, F113 1.89, Si121 2.33", "H118": "Si117 1.68, Ta112 1.87"}, "bader_charges_e": {"Ta112": 3.04, "F113": -0.79, "Si117": 1.81, "H118": -0.56}, "hirshfeld_charges_e": {"F113": -0.17, "Si117": 0.26, "H118": -0.12}, "gap_eV": {"r²SCAN+rVV10": 3.94, "HSE06-D3(BJ)": 4.86}, "dipole_e_Å": -0.34}, {"state": "the path's end", "is": "a minimum", "energy_eV": 0.54, "lengths_Å": {"Ta112–H118": 1.77, "Si117–F113": 1.68, "H118–Si117": 2.45, "Ta112–F113": 2.28}, "stiff_vibrations_per_cm": [1852, 2217, 2226, 2244, 2255, 2261, 3726], "bonded_neighbours_Å": {"Ta112": "H118 1.77, F116 1.88, F114 1.91, F115 1.92, F113 2.28, O98 1.91, O104 2.39", "F113": "Si117 1.68, Ta112 2.28", "Si117": "H120 1.48, H119 1.48, F113 1.68, Si121 2.33", "H118": "Ta112 1.77"}, "hirshfeld_charges_e": {"F113": -0.14, "Si117": 0.34, "H118": -0.17}, "gap_eV": {"r²SCAN+rVV10": 4.52, "HSE06-D3(BJ)": 5.47}, "dipole_e_Å": -0.04}, {"state": "the surface after the step", "is": "a minimum", "lengths_Å": {"Ta112–H118": 1.75}, "stiff_vibrations_per_cm": [1979, 3763], "bonded_neighbours_Å": {"Ta112": "H118 1.75, F116 1.88, F115 1.89, F114 1.90, O98 1.90, O104 2.40", "H118": "Ta112 1.75"}, "bader_charges_e": {"Ta112": 2.92, "H118": -0.38}, "hirshfeld_charges_e": {"H118": -0.16}, "gap_eV": {"r²SCAN+rVV10": 4.48, "HSE06-D3(BJ)": 5.83}, "band_edges_from_the_vacuum_eV": {"r²SCAN+rVV10": {"highest_filled": -8.36, "lowest_empty": -3.88}, "HSE06-D3(BJ)": {"highest_filled": -9.28, "lowest_empty": -3.46}}, "dipole_e_Å": -0.3}, {"state": "the leaving gas", "is": "a molecule of Si₂H₅F", "lengths_Å": {"Si117–F113": 1.61}, "stiff_vibrations_per_cm": [2205, 2214, 2215, 2221, 2227], "bonded_neighbours_Å": {"F113": "Si117 1.61", "Si117": "H119 1.48, H120 1.48, F113 1.61, Si121 2.34"}, "hirshfeld_charges_e": {"F113": -0.21, "Si117": 0.34}, "homo_lumo_gap_eV": {"r²SCAN+rVV10": 6.23, "HSE06-D3(BJ)": 6.87}}]}, "structures": {"about": "Positions in Å of the reacting groups and the atoms that hold them, with the vacuum along +z. The slab is periodic in its plane, so two bonded atoms may be printed a cell apart. The minima and saddles are r²SCAN+rVV10's.", "the path's start": "O98 1.75 11.24 13.81; O104 4.69 11.69 14.19; Ta112 2.80 11.30 15.40; F113 1.47 11.02 16.64; F114 3.27 9.47 15.11; F115 2.70 13.20 15.43; F116 4.22 11.35 16.66; Si117 1.34 7.06 16.52; H118 2.20 6.66 15.37; H119 2.17 7.80 17.50; H120 0.84 5.82 17.17; Si121 -0.46 8.38 15.83; H122 -1.06 9.08 17.00; H123 -1.51 7.58 15.16; H124 0.00 9.42 14.87", "the saddle": "O98 1.64 11.19 13.86; O104 4.72 11.62 14.19; Ta112 2.79 11.43 15.38; F113 1.24 12.32 16.41; F114 3.51 9.66 15.11; F115 3.01 13.30 15.06; F116 3.80 11.50 16.96; Si117 0.45 10.84 17.29; H118 1.68 10.25 16.31; H119 0.07 11.84 18.32; H120 0.86 9.67 18.14; Si121 -1.28 10.29 15.83; H122 -2.51 9.98 16.61; H123 -0.89 9.14 14.99; H124 -1.52 11.48 14.98"}, "run_times": ["search for the lowest product with the learned potential PET-MAD and D3(BJ), 2 runs (118 to 124 atoms): 236 to 775 s each on 16 vCPUs (AMD EPYC, Intel Xeon).", "first guesses at the step's saddles with the learned potential PET-MAD and D3(BJ), 2 runs (118 to 124 atoms): 335 to 429 s each on 16 vCPUs (AMD EPYC, Intel Xeon).", "relaxations with a learned potential, and not DFT, 3 runs (116 to 124 atoms): 23 to 49 s each on one shared H100.", "checks of the proposed structures with the learned potential PET-MAD and D3(BJ), 3 runs (118 to 124 atoms): 32 to 310 s each on 8 vCPUs (AMD EPYC, Intel Xeon).", "r²SCAN+rVV10 relaxation in VASP, with the learned potential PET-MAD choosing the steps, 15 runs (112 to 124 atoms): 262 to 824 s each on 32 vCPUs (AMD EPYC, Intel Xeon).", "r²SCAN+rVV10 single point in VASP, after a rough start in RPBE, 18 runs (112 to 124 atoms): 194 to 804 s each on 32 vCPUs (AMD EPYC, Intel Xeon).", "r²SCAN+rVV10 relaxation of a molecule in VASP, with the learned potential PET-MAD choosing the steps, 3 runs (6 to 8 atoms): 142 to 268 s each on 8 vCPUs (AMD EPYC, Intel Xeon).", "r²SCAN+rVV10 single point of a molecule in VASP, after a rough start in RPBE, 3 runs (6 to 8 atoms): 97 to 239 s each on 8 vCPUs (AMD EPYC, Intel Xeon).", "search for the step's paths with the learned potential PET-MAD and D3(BJ) (124 atoms): 2,639 s on 16 vCPUs (Intel Xeon).", "searches for saddles and their ends with a learned potential, and not DFT, 3 runs (124 atoms): 35 to 154 s each on one shared H100.", "turning groups about their bonds, with no energies: 3 s on 4 vCPUs (AMD EPYC).", "r²SCAN+rVV10 search for saddles and their ends in VASP, with the learned potential PET-MAD choosing the steps (124 atoms): 8,227 s on 32 vCPUs (Intel Xeon).", "rev-vdW-DF2 single point of a molecule in VASP, after a rough start in RPBE, 2 runs (8 atoms): 43 to 62 s each on 8 vCPUs (AMD EPYC).", "RPBE single point of a molecule in VASP, after a rough start in RPBE, 2 runs (8 atoms): 30 to 33 s each on 8 vCPUs (AMD EPYC, Intel Xeon).", "HSE06-D3(BJ) single point of a molecule in VASP, after a rough start in RPBE, 2 runs (8 atoms): 29 to 53 s each on 8 vCPUs (AMD EPYC).", "rev-vdW-DF2 single point in VASP, after a rough start in RPBE, 5 runs (116 to 124 atoms): 321 to 822 s each on 16 vCPUs (AMD EPYC, Intel Xeon).", "RPBE single point in VASP, after a rough start in RPBE, 5 runs (116 to 124 atoms): 185 to 439 s each on 16 vCPUs (AMD EPYC, Intel Xeon).", "HSE06-D3(BJ) single point in VASP, after a rough start in RPBE, 5 runs (116 to 124 atoms): 520 to 3,451 s each on 32 vCPUs (AMD EPYC).", "r²SCAN+rVV10 force constants by finite differences in VASP, 5 runs (116 to 124 atoms): 3,309 to 10,980 s each on 32 vCPUs (AMD EPYC).", "r²SCAN+rVV10 force constants by finite differences in VASP, 2 runs (8 atoms): 2,011 to 2,566 s each on 8 vCPUs (AMD EPYC, Intel Xeon)."]}